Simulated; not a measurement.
{"title": "A matched pair for the selective deposition of HfO₂: HfCl₄, with PhSH as the inhibitor, on W(110) and on Si₃N₄", "precursor": "HfCl₄ [hafnium tetrachloride]", "inhibitor": "PhSH [benzenethiol]", "co-reactant": "H₂O [water]", "series": ["Selective deposition: each precursor, after PhSH [benzenethiol], on two surfaces. The first is bare W(110), and the second is amorphous Si₃N₄ with 4.3 NH₂ and 4.3 NH per nm²", "Selective deposition: HfCl₄ [hafnium tetrachloride], after each inhibitor, on two surfaces. The first is bare W(110), and the second is amorphous Si₃N₄ with 4.3 NH₂ and 4.3 NH per nm²"], "method": "Plane-wave PAW DFT, on periodic slabs. Learned potentials quenched any glass and proposed the poses and paths, and r²SCAN+rVV10 refined the lowest, so it gives the structures, bond lengths and charges. The other functionals' energies are single points on those structures, with hybrids only where the slab has a gap. A lower pose or path may exist, and only a few sorts of first reaction were searched. On a layer those were up to three sorts at what is left of the surface, and one attack on the inhibitor.", "known_errors": "Such calculations failed our test of whether they predict a measured selectivity. A kinetic rule, which we fixed beforehand, turned their energies into a call of growth on one surface, on the other, or with no selectivity. It was right for 22 of 50 published cases (44%), where always saying “no selectivity” is right for 25. Of the 25 selective cases it got 6 and had 3 backwards, and it called 9 of the other 25 selective. Where all the functionals agreed it was right for 19 of 38. On 24 further cases it got 11, as does that same guess. This tests the slabs, the energies and that rule together, and says nothing of any one energy's accuracy. The simpler comparisons of rates that are given here weren't tested themselves, and neither they nor the methods' agreement should be read as a forecast of whether or where a film grows. Each surface is one small, ideal patch, which is taken to stay as it is. A rate is that of the most reactive site that was found, however scarce, so a face with few such sites can seem as reactive as one with many. Steps, grain boundaries, dirt, later reactions, the precursor's decomposition in the gas and the growth of nuclei are left out, so a ratio of first steps' rates isn't a film's selectivity. This method's transition states missed our check against measurements: r²SCAN+rVV10 put 18 of 19, mostly of small molecules on silicon and metals, lower against the gas than experiments do, and was off by 0.38 eV on average (76% of their mean size, or 3.7 decades in a rate at 250 °C), and rev-vdW-DF2 by 0.30 eV (59%). A second check judged r²SCAN+rVV10's mean errors by pass marks that we fixed beforehand. Its measurements are mostly of small molecules, and its desorptions mostly of weakly bound ones, near 200 K. The 55 free-energy barriers to desorption from metals were 22% off, mostly too high, which passes, but is no better than guessing one value for all (rev-vdW-DF2 was 30% off, mostly too low, and misses). Without Au and Ag r²SCAN+rVV10's error is 32%, which would miss. The 31 on bare oxides and graphite were 18% off, which passes (rev-vdW-DF2 was 29% off, and misses). The 20 prefactors of desorption were 1.5 decades off, mostly too high, which only just passes, but is no better than guessing one value for all. The 16 free-energy barriers to a first reaction on metals were 26% off, mostly too low, which misses (rev-vdW-DF2 was 26% off, mostly too low, and misses). The 14 free-energy barriers to a layer's decomposition on metals were 51% off, mostly too high, which misses, and is no better than guessing one value for all (rev-vdW-DF2 was 50% off, and misses). The worst was four times too high, in a perfect layer that left its fragments no free site, and 3 more layers gave no value. The 10 chances that a precursor reacts at a collision were 4.2 decades off, too high in 8, which misses, and is no better than guessing one value for all (rev-vdW-DF2 was 4.0 decades off, too high in 8, and misses). About half of those references are our estimates from the dose that saturates a face, whereas the calculation is for its best site. The 12 chances that H₂ or CH₄ reacts at a collision with a metal were 1.6 decades off, too high in 12, which passes (rev-vdW-DF2 was 1.0 decades off, too high in 10, and passes). The 43 full layers' densities were 27% off, which misses. On metals the outcome was right for 42 of 43 molecules that react on heating, and 18 of 27 that leave whole, which misses. Another 5 of its slowest cases hadn't ended. No rate was checked for a precursor of Mo, Ru or Hf, on a native oxide, or for any precursor on a layer. The Si₃N₄ slab isn't in its lowest form. The values here count from the slab as it was prepared, unless they say otherwise.", "definitions": "Energies are electronic ones, in eV, with no zero-point term. A binding energy, a top and a reaction energy count from the surface and the molecule apart, and are negative where they lie lower. A reaction's top is its highest saddle, or what stands in for one, and its products may lie higher still. Its barrier is that top above the whole molecule's bound state, as it's given. No barrier was searched between that state and the gas or a path's start, so the desorption barrier is taken as the binding's size. A reaction's values are those of the site where its path was followed, and its product may lie lower at another. A table of the fastest reaction's rates takes each method's own fastest at each temperature. But on a layer each reaction's way in from the gas was followed too, and gives the top where it's the harder step. A layer's loss counts from the intact layer, with any co-reactant apart. It's that of one of the better-held molecules, so a weaker one may go sooner, and the last ones later. A method that has no value for it is given r²SCAN+rVV10's in the fates. Those and the uptakes are a freshly dosed layer's, before any co-reactant. A star marks what is bound to the surface, and ·H a molecule or ligand that has taken up a hydrogen.", "rates": {"about": "Rates are by transition-state theory, from each named method's energies on r²SCAN+rVV10's structures, with a value for each temperature. The spread is the range of the methods' logarithms. rev-vdW-DF2 and optB88-vdW are close kin, so their agreement shows little. Gases are ideal, with their translation, rigid rotation, symmetry number and spin. Calculated vibrations are r²SCAN+rVV10's harmonic ones, of the whole molecule and of the surface's light atoms that it engages. A small imaginary one counts as real, and any under 50 cm⁻¹ is raised to that. Vibrations from the clean face are r²SCAN+rVV10's harmonic ones for the same sort of state without the inhibitor, so they leave out any entropy that crowding takes. Estimated vibrations come from a rule of ours, which turns a gas's rigid motions into soft vibrations and is fitted to calculated ones, so their prefactors are only typical ones. On 919 calculated states, most of them outside that fit, it misses the free energy's thermal part by 12% on average (about 13-fold in a rate at 280 °C), and by far more with bulky ligands, so it's shifted to match a like calculated state where there is one. Every site is taken to cover 0.2 nm², to match the calculated one, to ignore its neighbours and to trap each molecule that strikes it while it's empty. Desorption follows from that by detailed balance. “At once” marks a constant over kT/h, about 10¹³ s⁻¹, where this theory fails and no spread is given. A reaction's rate is how fast an unreacted site is converted for good, if that were its only reaction. A product can fall back until its by-product leaves, or until a further step uses it up, which is assumed to take a second. Only the time that a site spends unreacted is counted, so a rate can exceed that step's. A reaction with no barrier, whose product lies below the bound molecule, is taken straight from the gas, with no wait as that molecule, so its rate is an upper limit. A layer's group that leaves as a molecule counts as lost only once it's in the gas. An H atom that splits off an arriving molecule on a metal is assumed not to return. The rate includes the wait for a molecule, so it can't exceed the collisions, and methods that all reach that limit may still differ on the barrier. Tunnelling, other conformers and a weakly bound molecule's free gliding are left out, so the spread isn't the whole error. These are single steps on an ideal face, and not rates of growth.", "celsius": [150, 250, 350], "pressures_Pa": {"precursor": 10, "inhibitor": 100, "co-reactant": 100}}, "surfaces": {"W(110)": {"is": "bare W(110)", "work_function_eV": {"r²SCAN+rVV10": 4.99}}, "Si₃N₄": {"is": "amorphous Si₃N₄ with 4.3 NH₂ and 4.3 NH per nm²", "note": "This is one patch of 1.2 nm² of one glass, whose sites differ from each other and from other patches'. Its top has tetrahedra that share an edge, which may be unusually reactive.", "slab's_band_edges_from_the_vacuum_eV": {"r²SCAN+rVV10": {"highest_filled": -4.53, "lowest_empty": -0.76}, "HSE06-D3(BJ)": {"highest_filled": -5.15, "lowest_empty": -0.75}}}}, "precursor_on_the_clean_surfaces": {"W(110)": {"cell": "1.13 nm², 64 atoms before the gas, 3×3 k-points and 510 eV", "whole_molecule": {"held_by": "4 bonds between its Hf and the face's W and 3 bonds between its Cl and the face's W", "shortest_distances_Å": {"its Hf to the face's W": 2.76, "its Cl to the face's W": 2.51}, "its_most_stretched_bond": "Hf–Cl, by 10%", "bader_charge_of_the_bound_molecule_e": -0.65, "binding_energy_eV": {"r²SCAN+rVV10": -3.09, "rev-vdW-DF2": -2.74, "optB88-vdW": -2.7, "spread": "0.39 eV (13%)"}, "vibrations": "calculated", "desorption": {"log10_prefactor_per_second_at_250_C": 17.4, "log10_rate_constant_per_second": {"r²SCAN+rVV10": [-18.1, -11.3, -6.7], "rev-vdW-DF2": [-14.0, -8.0, -3.9], "optB88-vdW": [-13.5, -7.6, -3.6], "spread": [4.6, 3.7, 3.1]}}}, "fastest_reaction_by_r²SCAN+rVV10_at_250_C": {"equation": "HfCl₄ → HfCl₃* + Cl*", "doubts": ["Some of these results are doubtful; see the notes after them."], "sort": "scission of its Hf–Cl bond", "lengths_at_its_top_Å": {"Hf–Cl, parting": 3.27}, "bader_charge_of_the_gas's_atoms_at_its_end_e": -1.16, "barrier_eV": {"r²SCAN+rVV10": 0.07, "rev-vdW-DF2": 0.12, "optB88-vdW": 0.26, "spread": "0.19 eV"}, "top_eV": {"r²SCAN+rVV10": -3.02, "rev-vdW-DF2": -2.62, "optB88-vdW": -2.44, "spread": "0.58 eV (19%)"}, "reaction_energy_eV": {"rev-vdW-DF2": -2.66, "optB88-vdW": -2.48}, "vibrations": "calculated", "log10_prefactor_per_second_at_250_C": 12.2, "notes_on_the_results": {"doubts": ["By r²SCAN+rVV10 at 250 °C its product mostly falls back, so its rate rests on the assumed further step, and would be higher if that is quicker, as when its parts move apart on the metal or one of them desorbs."]}}, "log10_rate_of_the_fastest_reaction_per_site_per_second": {"r²SCAN+rVV10": [-0.8, -0.7, -0.6], "rev-vdW-DF2": [-1.3, -1.1, -1.0], "optB88-vdW": [-3.1, -2.6, -2.2], "spread": [2.3, 1.9, 1.6]}}, "Si₃N₄": {"cell": "1.16 nm², 105 atoms before the gas, 1×1 k-points and 510 eV", "whole_molecule": {"held_by": "2 bonds between its Hf and the face's N and 1 hydrogen bond between its Cl and the face's H", "shortest_distances_Å": {"its Hf to the face's N": 2.32, "its Cl to the face's H": 2.37}, "its_most_stretched_bond": "Hf–Cl, by 7%", "bader_charge_of_the_bound_molecule_e": -0.2, "binding_energy_eV": {"r²SCAN+rVV10": -2.08, "rev-vdW-DF2": -1.84, "optB88-vdW": -2.03, "HSE06-D3(BJ)": -2.35, "ωB97M-V": -2.29, "spread": "0.51 eV (25%)"}, "vibrations": "calculated", "desorption": {"log10_prefactor_per_second_at_250_C": 17.7, "log10_rate_constant_per_second": {"r²SCAN+rVV10": [-5.6, -1.1, 1.9], "rev-vdW-DF2": [-2.8, 1.1, 3.8], "optB88-vdW": [-5.0, -0.7, 2.3], "HSE06-D3(BJ)": [-8.9, -3.8, -0.3], "ωB97M-V": [-8.2, -3.2, 0.1], "spread": [6.1, 4.9, 4.1]}}}, "fastest_reaction_by_r²SCAN+rVV10_at_250_C": {"equation": "N–H* + HfCl₄ → N–HfCl₃* + HCl", "sort": "exchange of its Cl with the face's N–H", "lengths_at_its_top_Å": {"N–H, parting": 1.52, "Hf–Cl, parting": 4.18, "Hf–N, forming": 2.13}, "barrier_eV": {"r²SCAN+rVV10": 0.79, "rev-vdW-DF2": 0.77, "optB88-vdW": 0.8, "HSE06-D3(BJ)": 0.85, "ωB97M-V": 0.97, "spread": "0.20 eV (25%)"}, "top_eV": {"r²SCAN+rVV10": -1.29, "rev-vdW-DF2": -1.07, "optB88-vdW": -1.22, "HSE06-D3(BJ)": -1.5, "ωB97M-V": -1.33, "spread": "0.43 eV (33%)"}, "reaction_energy_with_the_by_product_in_the_gas_eV": {"r²SCAN+rVV10": -0.81, "rev-vdW-DF2": -0.64, "optB88-vdW": -0.76, "HSE06-D3(BJ)": -1.02, "ωB97M-V": -0.99, "spread": "0.38 eV (47%)"}, "desorption_barrier_of_the_by_product_eV": {"r²SCAN+rVV10": 0.48, "rev-vdW-DF2": 0.44, "optB88-vdW": 0.48, "HSE06-D3(BJ)": 0.49, "ωB97M-V": 0.37, "spread": "0.12 eV (25%)"}, "vibrations": "calculated", "log10_prefactor_per_second_at_250_C": 12.0}, "log10_rate_of_the_fastest_reaction_per_site_per_second": {"r²SCAN+rVV10": [2.4, 4.0, 4.1], "rev-vdW-DF2": [3.1, 4.1, 4.1], "optB88-vdW": [2.3, 4.0, 4.1], "HSE06-D3(BJ)": [1.6, 3.9, 4.1], "ωB97M-V": [1.7, 3.7, 4.0], "spread": [1.5, 0.4, 0.1]}}}, "inhibitor_on_the_clean_surfaces": {"W(110)": {"cell": "1.13 nm², 64 atoms before the gas, 3×3 k-points and 510 eV", "whole_molecule": {"held_by": "3 bonds between its S and the face's W and 9 bonds between its C and the face's W", "shortest_distances_Å": {"its S to the face's W": 2.41, "its C to the face's W": 2.18}, "its_most_stretched_bond": "C–C, by 6%", "bader_charge_of_the_bound_molecule_e": -1.49, "binding_energy_eV": {"r²SCAN+rVV10": -3.91, "rev-vdW-DF2": -3.34, "optB88-vdW": -2.94, "spread": "0.97 eV (25%)"}, "vibrations": "calculated", "desorption": {"log10_prefactor_per_second_at_250_C": 20.1, "log10_rate_constant_per_second": {"r²SCAN+rVV10": [-27.1, -18.0, -11.9], "rev-vdW-DF2": [-20.3, -12.6, -7.3], "optB88-vdW": [-15.5, -8.7, -4.1], "spread": [11.6, 9.3, 7.8]}}}, "fastest_reaction_by_r²SCAN+rVV10_at_250_C": {"equation": "PhSH → SPh* + H*, by S–H scission", "doubts": ["Some of these results are doubtful; see the notes after them."], "sort": "scission of its S–H bond", "bader_charge_of_the_gas's_atoms_at_its_end_e": -2.15, "vibrations": "calculated", "notes_on_the_results": {"doubts": ["No barrier was found on the path to its product, so its rate is an upper limit."]}}, "log10_rate_of_the_fastest_reaction_per_site_per_second": {"r²SCAN+rVV10": [5.4, 5.3, 5.3], "rev-vdW-DF2": [5.4, 5.3, 5.3], "optB88-vdW": [5.4, 5.3, 5.3], "spread": [0.0, 0.0, 0.0]}, "other_reactions": [{"equation": "PhSH → S* + C₆H₅* + H*, in which further bonds part too", "doubts": ["Some of these results are doubtful; see the notes after them."], "r²SCAN+rVV10": {"top_eV": -3.42}, "notes_on_the_results": {"doubts": ["Another proposed path, which might be lower, came to nothing in DFT.", "Bonds other than its own changed too, and the energies include that."]}}]}, "Si₃N₄": {"cell": "1.16 nm², 105 atoms before the gas, 1×1 k-points and 510 eV", "whole_molecule": {"held_by": "1 hydrogen bond between its S and the face's H and 1 hydrogen bond between its H and the face's N", "shortest_distances_Å": {"its S to the face's H": 2.45, "its H to the face's N": 2.32}, "bader_charge_of_the_bound_molecule_e": -0.01, "binding_energy_eV": {"r²SCAN+rVV10": -0.82, "rev-vdW-DF2": -0.75, "optB88-vdW": -0.91, "HSE06-D3(BJ)": -0.97, "ωB97M-V": -0.85, "spread": "0.22 eV (27%)"}, "vibrations": "calculated", "desorption": {"log10_prefactor_per_second_at_250_C": 17.2, "log10_rate_constant_per_second": {"r²SCAN+rVV10": [8.7, 10.4, 11.4], "rev-vdW-DF2": [9.5, 11.0, 12.0], "optB88-vdW": [7.7, 9.5, 10.7], "HSE06-D3(BJ)": [7.0, 8.9, 10.2], "ωB97M-V": [8.3, 10.0, 11.2], "spread": [2.5, 2.1, 1.8]}}}, "fastest_reaction_by_r²SCAN+rVV10_at_250_C": {"equation": "NH₂* + PhSH → SPh* + NH₃", "doubts": ["Some of these results are doubtful; see the notes after them."], "sort": "condensation of its S–H with the face's N–H group", "lengths_at_its_top_Å": {"S–H, parting": 3.1, "H–N, forming": 1.01, "Si–S, forming": 2.2}, "barrier_eV": {"r²SCAN+rVV10": 0.97, "rev-vdW-DF2": 0.89, "optB88-vdW": 0.95, "HSE06-D3(BJ)": 0.98, "ωB97M-V": 0.99, "spread": "0.10 eV (10%)"}, "top_eV": {"r²SCAN+rVV10": 0.15, "rev-vdW-DF2": 0.13, "optB88-vdW": 0.04, "HSE06-D3(BJ)": 0.01, "ωB97M-V": 0.14, "spread": "0.14 eV (93%)"}, "desorption_barrier_of_the_by_product_eV": {"r²SCAN+rVV10": 0.18, "rev-vdW-DF2": 0.14, "optB88-vdW": 0.2, "HSE06-D3(BJ)": 0.16, "ωB97M-V": 0.15, "spread": "0.06 eV (33%)"}, "vibrations": "calculated", "log10_prefactor_per_second_at_250_C": 12.1, "notes_on_the_results": {"doubts": ["Another proposed path, which might be lower, came to nothing in DFT."]}}, "log10_rate_of_the_fastest_reaction_per_site_per_second": {"r²SCAN+rVV10": [-3.9, -3.2, -2.7], "rev-vdW-DF2": [-3.7, -3.0, -2.5], "optB88-vdW": [-2.6, -2.1, -1.7], "HSE06-D3(BJ)": [-2.2, -1.8, -1.5], "ωB97M-V": [-3.7, -3.0, -2.5], "spread": [1.7, 1.4, 1.2]}, "other_reactions": [{"equation": "PhSH → SPh* + H*, by S–H scission, opening one of the face's Si–N bonds", "doubts": ["Some of these results are doubtful; see the notes after them."], "r²SCAN+rVV10": {"top_eV": -0.1}, "notes_on_the_results": {"doubts": ["At 250 °C its product mostly falls back.", "Another proposed path, which might be lower, came to nothing in DFT.", "Its reaction energy is that of a lower form of the product, to which no way was calculated."]}}]}}, "inhibitor_layers": {"W(110)": {"form": "a layer of C₆H₅S from PhSH, held by C–W and S–W bonds (PhSH → C₆H₅S* + ½ H₂)", "molecules_in_the_cell": 3, "molecules_per_nm2": 2.0, "height_Å": 2.9, "bonds_to_the_face": {"S–W": {"for_each_molecule": 3.0, "mean_Å": 2.51}, "C–W": {"for_each_molecule": 10.0, "mean_Å": 2.45}}, "share_of_the_face_hidden_from_above": 0.82, "widest_opening_from_above_Å": 1.6, "widest_opening_with_one_missing_Å": 6.8, "energy_of_adding_the_first_eV": {"r²SCAN+rVV10": -4.84, "rev-vdW-DF2": -4.32, "optB88-vdW": -3.98, "spread": "0.86 eV (18%)"}, "loss_by_H₂O": {"equation": "C₆H₅S* + H₂O → PhSH + OH*", "doubts": ["Some of these results are doubtful; see the notes after them."], "top_eV": {"r²SCAN+rVV10": 0.71, "rev-vdW-DF2": 0.69, "optB88-vdW": 0.61, "spread": "0.10 eV (14%)"}, "note": "In r²SCAN+rVV10 its top is crossed far faster than this, and the rate is set by the escape of what leaves.", "reaction_energy_with_the_by_product_adsorbed_eV": {"r²SCAN+rVV10": 0.48, "rev-vdW-DF2": 0.49, "optB88-vdW": 0.39, "spread": "0.10 eV (21%)"}, "reaction_energy_with_the_by_product_in_the_gas_eV": {"r²SCAN+rVV10": 3.61, "rev-vdW-DF2": 3.3, "optB88-vdW": 2.93, "spread": "0.68 eV (19%)"}, "the_same_with_the_product_settled_to_a_lower_form_which_the_rates_do_not_use_eV": {"r²SCAN+rVV10": 3.45, "rev-vdW-DF2": 3.1, "optB88-vdW": 2.73, "spread": "0.72 eV (21%)"}, "vibrations": "calculated", "notes_on_the_results": {"doubts": ["The layer is crowded, in that its weakest molecule gains 0.3 eV less than a lone one in r²SCAN+rVV10. Any one molecule's loss can relieve that, so a fast loss may only thin the layer."]}}}, "Si₃N₄": {"form": "a layer of C₆H₅S from PhSH, held by S–Si bonds, in place of some of the face's NH₂ (PhSH + NH₂* → C₆H₅S* + NH₃)", "molecules_in_the_cell": 4, "molecules_per_nm2": 3.4, "height_Å": 4.1, "bonds_to_the_face": {"S–Si": {"for_each_molecule": 1.0, "mean_Å": 2.17}}, "share_of_the_face_hidden_from_above": 0.96, "widest_opening_from_above_Å": 1.0, "widest_opening_with_one_missing_Å": 4.0, "face's_protons_left_in_the_cell": {"N–H": 7}, "energy_of_adding_the_first_eV": {"r²SCAN+rVV10": -0.42, "rev-vdW-DF2": -0.42, "optB88-vdW": -0.53, "HSE06-D3(BJ)": -0.69, "ωB97M-V": -0.49, "spread": "0.27 eV (64%)"}, "loss_by_heat": {"equation": "C₆H₅S* + H* → PhSH", "doubts": ["Some of these results are doubtful; see the notes after them."], "top_eV": {"r²SCAN+rVV10": 2.9, "rev-vdW-DF2": 2.68, "optB88-vdW": 2.68, "ωB97M-V": 2.97}, "reaction_energy_with_the_by_product_in_the_gas_eV": {"r²SCAN+rVV10": 3.82, "rev-vdW-DF2": 3.56, "optB88-vdW": 3.8, "HSE06-D3(BJ)": 4.09, "ωB97M-V": 3.95, "spread": "0.53 eV (14%)"}, "vibrations": "calculated and estimated", "log10_rate_per_molecule_per_second": {"r²SCAN+rVV10": [-24.8, -16.5, -11.0], "rev-vdW-DF2": [-21.7, -14.0, -9.0], "optB88-vdW": [-24.6, -16.3, -10.7], "HSE06-D3(BJ)": [-28.1, -19.2, -13.1], "ωB97M-V": [-26.4, -17.8, -12.0], "spread": [6.4, 5.2, 4.1]}, "notes_on_the_results": {"doubts": ["A constrained structure stands in for its transition state, so its rate is rough.", "The layer is crowded, in that its weakest molecule gains 0.4 eV less than a lone one in r²SCAN+rVV10. Any one molecule's loss can relieve that, so a fast loss may only thin the layer."]}}, "loss_by_H₂O": {"equation": "C₆H₅S* + H₂O → PhSH + OH*", "doubts": ["Some of these results are doubtful; see the notes after them."], "top_eV": {"r²SCAN+rVV10": 0.84, "rev-vdW-DF2": 0.83, "optB88-vdW": 0.81, "HSE06-D3(BJ)": 1.07, "ωB97M-V": 1.0, "spread": "0.26 eV (31%)"}, "reaction_energy_with_the_by_product_in_the_gas_eV": {"r²SCAN+rVV10": -0.11, "rev-vdW-DF2": -0.08, "optB88-vdW": 0.09, "HSE06-D3(BJ)": 0.19, "ωB97M-V": 0.05, "spread": "0.30 eV (273%)"}, "vibrations": "calculated", "notes_on_the_results": {"doubts": ["The layer is crowded, in that its weakest molecule gains 0.4 eV less than a lone one in r²SCAN+rVV10. Any one molecule's loss can relieve that, so a fast loss may only thin the layer."]}}, "notes_on_the_results": {"doubts": ["By r²SCAN+rVV10 this form wouldn't be taken up in 100 s at 100 Pa and then stay for a second, between 100 and 300 °C, so the layer may not form."]}}}, "precursor_on_a_full_layer": {"W(110)": {"cell": "1.48 nm², with 120 atoms in the slab and its layer, 2×2 k-points and a cutoff of 510 eV", "whole_molecule": {"held_by": "bonding of its Hf to an inhibitor's C", "shortest_distances_Å": {"its Hf to an inhibitor's C": 2.51}, "height_of_its_Hf_above_the_undisturbed_layer's_highest_heavy_atom_Å": 2.5, "bader_charge_of_the_bound_molecule_e": -0.13, "binding_energy_eV": {"r²SCAN+rVV10": -0.83, "rev-vdW-DF2": -0.64, "optB88-vdW": -0.78, "spread": "0.19 eV (23%)"}, "vibrations": "estimated", "desorption": {"log10_prefactor_per_second_at_250_C": 18.3, "log10_rate_constant_per_second": {"r²SCAN+rVV10": [9.1, 10.9, 12.1], "rev-vdW-DF2": [11.4, 12.7, "at once"], "optB88-vdW": [9.8, 11.4, 12.5], "spread": [2.3, 1.8, null]}}}, "reactions": "No further reaction was searched, since in the learned potential the precursor reacts freely with the face itself. The products of scission of its Hf–Cl bond didn't keep their bonds as DFT relaxed them."}, "Si₃N₄": {"note": "These take the layer as given, though r²SCAN+rVV10 doesn't show it to stay at 150 or 250 or 350 °C.", "cell": "1.16 nm², with 141 atoms in the slab and its layer, 1×1 k-points and a cutoff of 510 eV", "whole_molecule": {"held_by": "no bond or hydrogen bond, going by distances", "shortest_distances_Å": {"its Hf to an inhibitor's C": 3.42}, "height_of_its_Hf_above_the_undisturbed_layer's_highest_heavy_atom_Å": 1.3, "bader_charge_of_the_bound_molecule_e": -0.02, "binding_energy_eV": {"r²SCAN+rVV10": -0.46, "rev-vdW-DF2": -0.4, "optB88-vdW": -0.59, "HSE06-D3(BJ)": -0.57, "ωB97M-V": -0.55, "spread": "0.19 eV (41%)"}, "vibrations": "estimated", "desorption": {"log10_rate_constant_per_second": {"r²SCAN+rVV10": [12.3, "at once", "at once"], "rev-vdW-DF2": ["at once", "at once", "at once"], "optB88-vdW": [10.8, 11.9, 12.6], "HSE06-D3(BJ)": [11.0, 12.1, 12.8], "ωB97M-V": [11.2, 12.3, 12.9]}}}, "fastest_reaction_by_r²SCAN+rVV10_at_250_C": {"equation": "N–H* + HfCl₄ → N–HfCl₃* + HCl", "sort": "exchange of its Cl with the face's N–H", "lengths_at_its_top_Å": {"N–H, parting": 1.49, "Hf–Cl, parting": 3.9, "Hf–N, forming": 2.06}, "barrier_eV": {"r²SCAN+rVV10": 1.78, "rev-vdW-DF2": 1.77, "optB88-vdW": 1.77, "HSE06-D3(BJ)": 1.72, "ωB97M-V": 1.84, "spread": "0.12 eV (7%)"}, "top_eV": {"r²SCAN+rVV10": 1.31, "rev-vdW-DF2": 1.37, "optB88-vdW": 1.18, "HSE06-D3(BJ)": 1.15, "ωB97M-V": 1.29, "spread": "0.22 eV (17%)"}, "reaction_energy_with_the_by_product_in_the_gas_eV": {"r²SCAN+rVV10": 1.54, "rev-vdW-DF2": 1.58, "optB88-vdW": 1.44, "HSE06-D3(BJ)": 1.35, "ωB97M-V": 1.4, "spread": "0.23 eV (15%)"}, "desorption_barrier_of_the_by_product_eV": {"r²SCAN+rVV10": 0.24, "rev-vdW-DF2": 0.22, "optB88-vdW": 0.29, "HSE06-D3(BJ)": 0.21, "ωB97M-V": 0.2, "spread": "0.09 eV (37%)"}, "vibrations": "from the clean face and estimated", "log10_prefactor_per_second_at_250_C": 10.8}, "log10_rate_of_the_fastest_reaction_per_site_per_second": {"r²SCAN+rVV10": [-17.1, -14.2, -12.2], "rev-vdW-DF2": [-17.8, -14.7, -12.7], "optB88-vdW": [-15.6, -12.9, -11.1], "HSE06-D3(BJ)": [-15.1, -12.6, -10.9], "ωB97M-V": [-16.8, -14.0, -12.0], "spread": [2.7, 2.1, 1.8]}, "other_reactions": [{"equation": "[C₆H₅S]* + HfCl₄ → Cl* + [C₆H₅S]HfCl₃, where the inhibitor's group is in square brackets", "r²SCAN+rVV10": {"top_eV": 1.63, "reaction_energy_with_the_by_product_in_the_gas_eV": 0.56}}]}}, "precursor_on_a_layer_with_one_molecule_missing": {"W(110)": {"cell": "1.48 nm², with 108 atoms in the slab and its layer, 2×2 k-points and a cutoff of 510 eV", "not_searched": ["The products of scission of its Hf–Cl bond didn't keep their bonds as DFT relaxed them."], "whole_molecule": {"held_by": "bonding of its Hf to the face's W and bonding of its Cl to the face's W", "shortest_distances_Å": {"its Cl to the face's W": 2.57, "its Hf to the face's W": 2.79}, "height_of_its_Hf_above_the_undisturbed_layer's_highest_heavy_atom_Å": 0.2, "bader_charge_of_the_bound_molecule_e": -0.84, "binding_energy_eV": {"r²SCAN+rVV10": -3.19, "rev-vdW-DF2": -2.85, "optB88-vdW": -2.84, "spread": "0.35 eV (11%)"}, "vibrations": "estimated", "desorption": {"log10_prefactor_per_second_at_250_C": 18.3, "log10_rate_constant_per_second": {"r²SCAN+rVV10": [-19.0, -11.9, -7.0], "rev-vdW-DF2": [-14.9, -8.5, -4.2], "optB88-vdW": [-14.8, -8.4, -4.1], "spread": [4.2, 3.5, 2.9]}}}, "fastest_reaction_by_r²SCAN+rVV10_at_250_C": {"equation": "HfCl₄ → its products* (Hf–Cl parted)", "doubts": ["Some of these results are doubtful; see the notes after them."], "sort": "the reaction of a pose as DFT relaxed it", "reaction_energy_eV": {"rev-vdW-DF2": -2.72, "optB88-vdW": -2.68}, "vibrations": "estimated", "notes_on_the_results": {"doubts": ["No barrier was found on the path to its product. By r²SCAN+rVV10 at 250 °C its product mostly falls back, so its rate rests on the assumed further step, and would be higher if that is quicker.", "That nothing hinders its way from the gas is the learned potential's finding alone."]}}, "log10_rate_of_the_fastest_reaction_per_site_per_second": {"r²SCAN+rVV10": [-1.5, -1.2, -1.0], "rev-vdW-DF2": [-1.5, -1.2, -1.0], "optB88-vdW": [-1.9, -1.6, -1.3], "spread": [0.4, 0.4, 0.3]}, "other_reactions": [{"equation": "[C₆H₅S]* + HfCl₄ → Cl* + [C₆H₅S]HfCl₃*, where the inhibitor's group is in square brackets", "r²SCAN+rVV10": {"top_eV": -2.31, "reaction_energy_eV": -2.39}, "notes_on_the_results": {"doubts": ["At 250 °C its product mostly falls back.", "Its own way in had a hump, which isn't counted, since in the learned potential another pose gets to the face more easily. No path between the two was searched."]}}]}, "Si₃N₄": {"note": "These take the layer as given, though r²SCAN+rVV10 doesn't show it to stay at 150 or 250 or 350 °C.", "cell": "1.16 nm², with 132 atoms in the slab and its layer, 1×1 k-points and a cutoff of 510 eV", "whole_molecule": {"held_by": "bonding of its Hf to the face's N and hydrogen bonding of its Cl to the face's H", "shortest_distances_Å": {"its Cl to the face's H": 2.26, "its Hf to the face's N": 2.45}, "height_of_its_Hf_above_the_undisturbed_layer's_highest_heavy_atom_Å": -1.2, "bader_charge_of_the_bound_molecule_e": -0.14, "binding_energy_eV": {"r²SCAN+rVV10": -1.36, "rev-vdW-DF2": -1.14, "optB88-vdW": -1.38, "HSE06-D3(BJ)": -1.55, "ωB97M-V": -1.5, "spread": "0.41 eV (30%)"}, "vibrations": "estimated", "desorption": {"log10_prefactor_per_second_at_250_C": 18.6, "log10_rate_constant_per_second": {"r²SCAN+rVV10": [2.6, 5.7, 7.8], "rev-vdW-DF2": [5.2, 7.8, 9.5], "optB88-vdW": [2.3, 5.5, 7.6], "HSE06-D3(BJ)": [0.3, 3.8, 6.2], "ωB97M-V": [1.0, 4.4, 6.6], "spread": [4.9, 4.0, 3.3]}}}, "fastest_reaction_by_r²SCAN+rVV10_at_250_C": {"equation": "N–H* + HfCl₄ → N–HfCl₃* + HCl", "sort": "exchange of its Cl with the face's N–H", "lengths_at_its_top_Å": {"N–H, parting": 1.07, "Hf–Cl, parting": 3.39, "Hf–N, forming": 2.24}, "barrier_eV": {"r²SCAN+rVV10": 1.47, "rev-vdW-DF2": 1.45, "optB88-vdW": 1.49, "HSE06-D3(BJ)": 1.46, "ωB97M-V": 1.51, "spread": "0.06 eV (4%)"}, "top_eV": {"r²SCAN+rVV10": 0.12, "rev-vdW-DF2": 0.31, "optB88-vdW": 0.11, "HSE06-D3(BJ)": -0.09, "ωB97M-V": 0.01, "spread": "0.40 eV (333%)"}, "reaction_energy_with_the_by_product_in_the_gas_eV": {"r²SCAN+rVV10": 0.08, "rev-vdW-DF2": 0.19, "optB88-vdW": 0.06, "HSE06-D3(BJ)": -0.19, "ωB97M-V": -0.07, "spread": "0.38 eV"}, "desorption_barrier_of_the_by_product_eV": {"r²SCAN+rVV10": 0.46, "rev-vdW-DF2": 0.41, "optB88-vdW": 0.48, "HSE06-D3(BJ)": 0.43, "ωB97M-V": 0.46, "spread": "0.07 eV (15%)"}, "vibrations": "calculated and from the clean face and estimated", "log10_prefactor_per_second_at_250_C": 13.1}, "log10_rate_of_the_fastest_reaction_per_site_per_second": {"r²SCAN+rVV10": [-5.0, -3.1, -2.9], "rev-vdW-DF2": [-5.8, -5.0, -4.4], "optB88-vdW": [-5.2, -3.0, -2.8], "HSE06-D3(BJ)": [-4.8, -1.6, -1.2], "ωB97M-V": [-5.4, -2.3, -2.0], "spread": [1.0, 3.4, 3.2]}, "other_reactions": [{"equation": "[C₆H₅S]* + HfCl₄ → Cl* + [C₆H₅S]HfCl₃, where the inhibitor's group is in square brackets", "doubts": ["Some of these results are doubtful; see the notes after them."], "r²SCAN+rVV10": {"top_eV": 0.52, "reaction_energy_with_the_by_product_in_the_gas_eV": 0.44}, "notes_on_the_results": {"doubts": ["Its saddle wasn't followed down to the reactants and the products.", "The surface without what leaves was built afresh from the undisturbed layer, which gave a lower form than the search's own. No path to that form was searched."]}}]}}, "comparison": {"about": "These are calculated steps on ideal slabs, and no forecast of whether or where a film grows, even where the methods agree. A rule that we built on such steps called 22 of 50 published cases of selective deposition rightly (44%), where always saying “no selectivity” gets 25. What follows comes from the same states as the rates above. The precursor's uptake is how often an empty site gains it for at least a second. Where the bound molecule stays that long, every collision is assumed to count, less any that a calculated saddle before that state turns back. Otherwise it's the collisions times the chance of its likeliest reaction that leaves its central atom there. It has a range where a product can fall back or carry that atom off, or where the whole molecule, if it ignored its neighbours, would fill most sites but leaves within a second, as the further step that uses that state up takes a second or no time. Where r²SCAN+rVV10 has a by-product leave within that second, its calculated exit is the further step, and gives no range. By our own criterion the inhibitor stays where a lone molecule takes the layer's form within 100 s at 100 Pa, and then can't return to the gas within a second. A form that loses an H to a metal, or an acidic one to a bare metallic nitride's N or a metal's adsorbed O (whose hop to the metal is assumed), stays instead unless it's over 0.2 eV uphill in free energy, with that H adsorbed or gone as H₂ at 0.1 Pa, and always where we lack the H's energy. The layer is then taken to be complete, unless heat removes one of its molecules, or takes one over the top of a scission on a metal (other than a β hydrogen's), within a second, which may only thin it, and the precursor then has no rate. Nor has it where a form that wouldn't last crosses such a top, or loses one of two fragments other than H, sooner than it returns to the gas. Otherwise, where no form stays the surface is taken to be clean, though a few molecules may still break there, and where only another form does, whose layer wasn't calculated, the precursor has no rate. A layer is full by our own cut-off on what a further molecule gains, and a missing molecule's site is as it was before the inhibitor came. Further bonds, cross-links and reactions of a molecule's leftover ligands are left out, and only a few sorts of loss were searched. A form that has given off a by-product is assumed not to return, though on a hydroxylated oxide it might, by taking a neighbouring OH's proton.", "the_inhibitor's_fate": {"W(110)": {"note": "These leave out its decomposition, which has no calculated rate.", "r²SCAN+rVV10": ["stays unless it decomposes", "stays unless it decomposes", "stays unless it decomposes"], "rev-vdW-DF2": ["stays unless it decomposes", "stays unless it decomposes", "stays unless it decomposes"], "optB88-vdW": ["stays unless it decomposes", "stays unless it decomposes", "stays unless it decomposes"]}, "Si₃N₄": {"r²SCAN+rVV10": ["reacts too slowly to stay", "reacts too slowly to stay", "reacts too slowly to stay"], "rev-vdW-DF2": ["reacts too slowly to stay", "reacts too slowly to stay", "reacts too slowly to stay"], "optB88-vdW": ["reacts too slowly to stay", "reacts too slowly to stay", "stays"], "HSE06-D3(BJ)": ["reacts too slowly to stay", "stays", "stays"], "ωB97M-V": ["reacts too slowly to stay", "reacts too slowly to stay", "reacts too slowly to stay"]}}, "log10_of_the_precursor's_uptake_on_W(110)_over_that_on_Si₃N₄": {"without the inhibitor": {"r²SCAN+rVV10": [0.0, 0.0, 0.0], "rev-vdW-DF2": [0.0, 0.0, 0.0], "optB88-vdW": [0.0, 0.0, 0.0], "spread": [0.0, 0.0, 0.0]}}, "at_250_C": {"the inhibitor": "By r²SCAN+rVV10, on W(110) the inhibitor stays unless it decomposes, and on Si₃N₄ it reacts too slowly to stay. On W(110) one more molecule would still lower the free energy, by about 0.8 eV, so a real layer may be denser, and may block better. On W(110) no rate is given for the layer's loss by heat. On Si₃N₄ the inhibitor would react in about 10^3.2 s, so a longer dose or a slightly lower barrier would leave some of it. By HSE06-D3(BJ), on Si₃N₄ it stays.", "without the inhibitor": "By r²SCAN+rVV10, on W(110) the precursor binds by 3.1 eV and stays, and is assumed to be taken up at every collision, which is an upper limit, as any barrier on its way in is left out. On Si₃N₄ the precursor binds by 2.1 eV and stays, and is assumed to be taken up at every collision, which is an upper limit, as any barrier on its way in is left out. Its calculated uptake is within tenfold on the two by all 3 methods. It's over 1 s⁻¹ on both by all 3 methods."}}}